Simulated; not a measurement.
{"formula": "NiPt9Cu2", "space_group": "P4/mmm", "property": "orbital make-up of the electronic states", "method": {"name": "r²SCAN, with Löwdin's projections of the states", "program": "our DFT code", "known_error": "In our tests on 61 crystals, our DFT code and VASP agreed within 0.05 eV on a centre and 1 point on a share nine times in ten, but another choice of orbitals often changes a share by 10 to 60% of itself, and typically moves a centre by 0.1 eV, or by 0.3 for an early metal's d and 0.7 for a metal's p."}, "notes": ["Our DFT code projects the states on free atoms' orbitals, made orthogonal by Löwdin's method, and our own script averages over energy, so counts and shares are approximate.", "A shell's centre is the mean energy of the middle 80% of its filled states, over all its element's atoms, and its marks are the means around their 10% and 90% points. Its count includes its share of the bonds, so a formally empty shell has one too.", "Energies are from the Fermi level, and states are counted down to −12 eV. A shell may have gaps between its marks, so its centre is a mean and needn't be a level. Weight in a distant band can pull a mark far out, and the centre too.", "Densities of states are of both spins, and are converged to about 5%, except beside narrow peaks and in dips. Those at the Fermi level are averaged over about 0.1 eV, so beside a steep edge they take in its tail.", "The rest of the states lies in shells that aren't named, such as most elements' outer s, or in no orbital, as between the atoms. Most metals' empty p shells aren't projected on, so their neighbours' counts and shares take in part of that weight.", "These states are calculated without spin–orbit coupling, which would split Pt 5d.", "The remaining notes are on the crystal's structure and ground state.", "r²SCAN can give a metal moments that are too large, or that the real one lacks, and can choose the wrong order."], "structure": {"cell": {"a": 3.861, "c": 11.576}, "sites": [["Ni", "1a", 0, 0, 0], ["Pt", "1c", 0.5, 0.5, 0], ["Pt", "2e", 0, 0.5, 0.5], ["Pt", "2h", 0.5, 0.5, 0.333], ["Pt", "4i", 0, 0.5, 0.1651], ["Cu", "2g", 0, 0, 0.3329]], "relaxed_in": "r²SCAN", "starting_structure": "a calculated one from the Alexandria database"}, "values": {"filled_shells": {"Ni 3d": {"electrons_per_atom": 8.7, "centre_eV": -2.02, "lower_mark_eV": -4.2, "upper_mark_eV": -0.4}, "Pt 5d": {"electrons_per_atom": 9.0, "centre_eV": -3.5, "lower_mark_eV": -6.1, "upper_mark_eV": -0.8}, "Cu 3d": {"electrons_per_atom": 9.7, "centre_eV": -2.28, "lower_mark_eV": -4.1, "upper_mark_eV": -0.9}}, "states_at_the_fermi_level_per_eV_per_atom": 0.8, "mean_states_per_eV_per_atom_in_ranges_from_the_fermi_level": {"−1.5 to 0 eV": 1.4, "−0.3 to 0 eV": 0.9, "0 to 0.3 eV": 0.93, "0 to 1.5 eV": 0.53}, "shares_at_the_fermi_level_percent": {"Pt 5d": 72, "Ni 3d": 13, "Cu 3d": 5, "the rest": 10}, "states_at_the_fermi_level_per_eV_per_atom_of_its_element": {"Ni 3d": 1.27, "Pt 5d": 0.77, "Cu 3d": 0.22}}, "ground_state": {"method": "r²SCAN", "program": "our DFT code", "energy_above_hull_meV_per_atom": 8, "magnetic_order": "antiferromagnetic"}, "notes_on_the_results": {"notes": ["Within 1.5 eV of the Fermi level the density of states, per eV and atom and averaged over about 0.1 eV, is highest (2.17) at −0.85 eV. Within 1.5 eV of the Fermi level it is lowest (0.15) at the upper end of that range."]}, "run_times": {"this_property": ["Our DFT code, r²SCAN single point with density of states (24 atoms, 7×7×7 k-mesh, 13×13×13 k-mesh for the density of states, spin-polarised): 3.2 min on 16 vCPUs (AMD EPYC)."]}}